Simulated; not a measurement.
{"formula": "K2CuPd3F12", "space_group": "C2/m", "property": "Bader charges", "method": {"name": "r²SCAN+U (U = 3 eV on Cu), with Bader's analysis of the density", "program": "our DFT code", "known_error": "In our tests on over 100 crystals, our DFT code's and VASP's mean charges of an element differed by 0.01 e in the median, and by about 0.3 e at most, in perchlorates, where our DFT code's match a calculation with all the electrons."}, "notes": ["Sites are numbered by element in the order of the structure's list, and are given only where an element's atoms differ by 0.05 e or more.", "A Bader charge is not an oxidation state: in a salt it's usually smaller, and in an alloy it also counts how the atoms share the space.", "Our own script averages the atoms' charges, and gives any maximum of the density on a bond between two like atoms of a non-metal or metalloid to those atoms.", "The remaining notes are on the crystal's structure and ground state.", "r²SCAN+U can choose the wrong magnetic order, or give one to a crystal that really has none.", "Where Cu is beyond divalent, the gap and the moments can be false: r²SCAN with a U gave both to LaCuO₃, whose films are paramagnetic metals (Wang et al., arXiv:2504.07369, 2025).", "With a U, an order of the d orbitals can distort a crystal far more than it really does."], "caution": "The crystal's structure or ground state is in some doubt; see the notes after the results.", "values": {"mean_charges_e": {"K": 0.93, "Cu": 1.43, "Pd": 1.52, "F": -0.65}, "charges_of_unlike_sites_e": {"Pd1": 1.81, "Pd2": 1.37, "F1": -0.62, "F2": -0.7, "F3": -0.59, "F4": -0.71}, "mean_basin_volumes_Å3": {"K": 21.8, "Cu": 9.2, "Pd": 13.4, "F": 14.9}}, "structure": {"cell": {"a": 12.596, "b": 7.376, "c": 7.914, "beta": 125.67}, "sites": [["K", "4i", 0.3628, 0, 0.7159], ["Cu", "2a", 0, 0, 0], ["Pd", "2c", 0, 0, 0.5], ["Pd", "4e", 0.25, 0.25, 0], ["F", "4i", 0.0749, 0, 0.3467], ["F", "4i", 0.355, 0, 0.0669], ["F", "8j", 0.126, 0.1873, 0.6749], ["F", "8j", 0.1269, 0.1849, 0.0939]], "relaxed_in": "r²SCAN+U (U = 3 eV on Cu)", "starting_structure": "a calculated one from the Alexandria database"}, "ground_state": {"method": "r²SCAN+U", "program": "our DFT code", "energy_above_hull_meV_per_atom": 61, "magnetic_order": "antiferromagnetic"}, "notes_on_the_results": {"notes": ["The basins leave out 9% of the cell, where the density is under 0.001 electrons per bohr³.", "The remaining notes are on the crystal's structure and ground state.", "The crystal's relaxation began in space group R-3m with 18 atoms in the primitive cell, and didn't keep that symmetry.", "The crystal has moments on Pd, which has no U, and in our tests on such compounds the gap in r²SCAN+U was typically a third of HSE06's."]}, "run_times": {"this_property": ["Our DFT code, r²SCAN+U single point with Bader charges (36 atoms, 72 k-points, spin-polarised): 96 s on 16 vCPUs (Intel Xeon)."]}}